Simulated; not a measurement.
{"formula": "CdSiAs2", "space_group": "I-42d", "property": "core-level binding energy in X-ray photoemission", "of": {"line": "Cd 3d5/2"}, "method": {"name": "HSE06 without the valence electrons' spin–orbit coupling, with a core electron taken out of one atom in a supercell of 64 atoms, and the valence electrons relaxed (ΔSCF)", "program": "dft", "known_error": "In our tests without moments, this calculation in HSE06 put 15 measured lines of elements past Ti too low by 0.4 to 2.8 eV, so only differences between one element's crystals should be set against measurements."}, "notes": ["The hole leaves the supercell charged. The DFT code adds 0.16 eV for its periodic images, with the electrons' permittivity of 11.3 to 11.4 that it gives in r²SCAN.", "Counted from the valence band's top, an energy tells as much of that top as of the atom's charge, and a spectrum that is counted from the Fermi level would lie higher.", "The energies are the calculation's own, with no measured line to set their scale. In the supercell, the DFT code's search for a lower state of the electrons was off. Satellites, vibrations and surfaces are left out."], "values": {"binding_energy_from_the_valence_band_top_eV": 402.13, "counted_from": "the valence band's top"}, "structure": {"cell": {"a": 5.918, "c": 10.937}, "sites": [["Cd", "4a", 0, 0, 0], ["Si", "4b", 0, 0, 0.5], ["As", "8d", 0.2905, 0.25, 0.125]], "relaxed_in": "r²SCAN", "starting_structure": "a calculated one from the Materials Project"}, "ground_state": {"method": "r²SCAN", "program": "dft", "energy_above_hull_meV_per_atom": 0, "magnetic_order": "none"}, "notes_on_the_results": {"notes": ["The same calculation in plain r²SCAN gives 404.63 eV. Part of that difference is the core's own, and alike in all of the element's crystals.", "The remaining notes are on the crystal's structure and ground state.", "At its size, the gap in r²SCAN is typically 20 to 40% too narrow, by our tests, and can be under half the real one."]}, "run_times": {"this_property": ["HSE06 single point (8 atoms, 72 k-points): 30 s on 16 vCPUs (AMD EPYC).", "r²SCAN DFPT permittivity and Born charges with their ground state (8 atoms, 200 k-points, further k-points of its own for the field's response): 34 s on 16 vCPUs (AMD EPYC).", "pydefect, image-charge correction: 2 s on 4 vCPUs (AMD EPYC).", "HSE06 ΔSCF core-level binding energy from a ground state and a spin-polarised core-hole run (64 atoms, 9 k-points): 23 min on 32 vCPUs (AMD EPYC).", "r²SCAN single point (8 atoms, 72 k-points): 6 s on 4 vCPUs (AMD EPYC).", "r²SCAN ΔSCF core-level binding energy from a ground state and a spin-polarised core-hole run (64 atoms, 9 k-points): 2.0 min on 16 vCPUs (AMD EPYC).", "Together these used 13 vCPU-hours."]}}